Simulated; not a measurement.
{"formula": "BaRuRhP2", "space_group": "I-4m2", "property": "Bader charges", "method": {"name": "r²SCAN, with Bader's analysis of the density", "program": "our DFT code", "known_error": "In our tests on over 100 crystals, our DFT code's and VASP's mean charges of an element differed by 0.01 e in the median, and by about 0.3 e at most, in perchlorates, where our DFT code's match a calculation with all the electrons."}, "notes": ["A Bader charge is not an oxidation state: in a salt it's usually smaller, and in an alloy it also counts how the atoms share the space.", "Our own script averages the atoms' charges, and gives any maximum of the density on a bond between two like atoms of a non-metal or metalloid to those atoms.", "Electrons between the atoms, as in an electride, count as an atom's unless the density has a maximum there."], "structure": {"cell": {"a": 3.978, "c": 12.602}, "sites": [["Ba", "2a", 0, 0, 0], ["Ru", "2c", 0, 0.5, 0.25], ["Rh", "2d", 0, 0.5, 0.75], ["P", "4e", 0, 0, 0.3456]], "relaxed_in": "r²SCAN", "starting_structure": "a calculated one from the Open Quantum Materials Database"}, "values": {"mean_charges_e": {"Ba": 1.34, "Ru": -0.04, "Rh": -0.25, "P": -0.53}, "mean_basin_volumes_Å3": {"Ba": 25.9, "Ru": 16.9, "Rh": 17.1, "P": 19.9}}, "ground_state": {"method": "r²SCAN", "program": "our DFT code", "energy_above_hull_meV_per_atom": 0, "magnetic_order": "none"}, "run_times": {"this_property": ["Our DFT code, r²SCAN single point with Bader charges (5 atoms, 972 k-points): 20 s on 4 vCPUs (AMD EPYC)."]}}